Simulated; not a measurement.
{"formula": "Ti2Mn3Ga", "space_group": "P6_3/mmc", "property": "relaxed structure and formation energy", "method": {"name": "r²SCAN", "program": "dft", "known_error": "On magnetic metals in our tests, it missed measured formation enthalpies by 0.08 eV per atom and volumes by 2% on average. Its competing phases and elements may have used any of our builds. Put on one zero, their energies agreed within 0.13 meV per atom in nine of ten, but about one magnetic run in fifty ended in another state."}, "notes": ["In our tests the cohesive energies of 22 transition metals missed by 0.4 eV per atom on average, and a compound carries its elements' errors in proportion.", "The states at the Fermi level are averaged over about 0.1 eV.", "The formation energy is relative to ω-Ti (lower in r²SCAN than its usual form), antiferromagnetic δ-Mn (lower in r²SCAN than its usual form) and α-Ga.", "Our list of phases has no other structure of this formula, so none was compared.", "A non-collinear magnetic order, of which none was calculated, may be lower.", "r²SCAN can give a metal moments that are too large, or that the real one lacks, and can choose the wrong order."], "caution": "Some of these results are doubtful; see the notes after them.", "values": {"formation_energy_eV_per_atom": -0.229, "energy_above_hull_meV_per_atom": 31, "cohesive_energy_eV_per_atom": 3.88, "band_gap_eV": 0.0, "states_at_fermi_level_per_eV_per_atom": 0.81, "unenhanced_sommerfeld_coefficient_mJ_per_K2_per_mol_of_atoms": 1.9, "density_g_per_cm3": 6.26, "volume_Å3_per_atom": 14.6, "magnetic_order": "antiferromagnetic", "kind_of_order_is_decided_in_this_method": false, "net_moment_μB_per_formula_unit": 0.0, "dimensions_of_bonding": 3, "is_polar": false, "nearest_neighbours_Å": {"Mn–Mn": 2.41, "Mn–Ga": 2.51, "Ti–Mn": 2.9}, "neighbours": {"Ti": "9 Mn (6 at 2.90 and 3 at 2.92 Å), 4 Ti (1 at 2.93 and 3 at 3.10 Å) and 3 Ga at 2.94 Å", "Mn": "4 Mn (2 at 2.41 and 2 at 2.59 Å), 2 Ga at 2.51 Å and 6 Ti (4 at 2.90 and 2 at 2.92 Å) [icosahedron]", "Ga": "6 Mn at 2.51 Å and 6 Ti at 2.94 Å [icosahedron]"}, "lowest_mixture_of_other_formulas": [{"formula": "Ti4MnGa3", "space_group": "I4/mcm", "share_of_atoms": 0.444, "formation_energy_eV_per_atom": -0.485, "structure_is_from": "our own calculations"}, {"formula": "TiMn2", "space_group": "P6_3/mmc", "share_of_atoms": 0.333, "formation_energy_eV_per_atom": -0.134, "structure_is_from": "the Materials Project"}, {"formula": "Mn", "share_of_atoms": 0.222}], "energy_above_that_mixture_meV_per_atom": 31}, "structure": {"cell": {"a": 5.008, "c": 8.066}, "sites": [["Ti", "4f", "1/3", "2/3", 0.0685], ["Mn", "6h", 0.8273, 0.6546, 0.25], ["Ga", "2a", 0, 0, 0]], "relaxed_in": "r²SCAN", "before_relaxation": {"source": "a guess, made by putting other elements into a known structure and scaling its cell", "space_group": "P6_3/mmc", "cell": {"a": 5.048, "c": 7.67}, "sites": [["Ti", "4f", "1/3", "2/3", 0.0609], ["Mn", "6h", 0.8286, 0.6572, 0.25], ["Ga", "2a", 0, 0, 0]]}}, "notes_on_the_results": {"notes": ["DFT reaches this structure both by itself and after a learned potential has taken the relaxation's first steps. No distortion of lower symmetry was looked for, except any that an order of spins or orbitals brings, so the crystal may be unstable against one.", "The hull is built from a list of measured and predicted phases of these elements, in the same method. Most of those were relaxed by a learned potential and then loosely by DFT, which in a few left the potential's cell as it was. Where a further search of such a phase's structure and magnetic order ended lower and lowers the hull, that result counts.", "The magnetic order is undecided, since the lowest states are too close to rank with confidence.", "In its magnetic order, a distortion strains the crystal by up to 2.7% and shifts atoms by up to 0.04 Å, which is averaged out in the structure that is given."]}, "run_times": {"relaxation_and_ground_state": ["The learned potential PET-OMat, first guess at the structure, which DFT may not use (12 atoms): 7 s on 4 vCPUs (AMD EPYC).", "r²SCAN single point, 16 runs (12 atoms): from 11 s (320 k-points, light settings) to 47 s (320 k-points, spin-polarised, light settings) on 4 vCPUs (AMD EPYC), summing to 6.1 min.", "r²SCAN single point, 96 runs (spin-polarised): from 11 s (12 atoms, 320 k-points, light settings) to 2.0 min (24 atoms, 160 k-points, light settings) on 16 vCPUs, summing to 45 min.", "r²SCAN relaxation, 24 runs: from 9 s (12 atoms, 320 k-points, 5 steps) to 2.0 min (24 atoms, 120 k-points, spin-polarised, 8 steps) on 16 vCPUs, summing to 14 min.", "r²SCAN single point, 4 runs (12 atoms, spin-polarised): from 21 s (75 k-points) to 48 s (320 k-points, light settings) on 4 vCPUs (AMD EPYC), summing to 2.5 min.", "r²SCAN single point with band energies (12 atoms, 480 k-points, bands at 219 k-points, spin-polarised): 51 s on 16 vCPUs (AMD EPYC).", "Together these used 16 vCPU-hours."]}}